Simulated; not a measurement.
{"formula": "Cd4P2I3", "space_group": "Pbca", "property": "the band gap in LAK, TASK, mTASK or HLE17, semilocal stand-ins for a hybrid", "method": {"name": "a meta-GGA made for gaps, starting from the crystal as relaxed in r²SCAN+rVV10", "program": "VASP 6.6.1", "settings": {"functional": "TASK"}, "run_in": "TASK", "in_general": "Each meta-GGA is self-consistent on the ground state's structure and magnetic order, without spin–orbit coupling. Against measured gaps, our mean signed errors for s–p semiconductors and for insulators over 4.5 eV were: TASK +0.1 and −0.5 eV, mTASK +0.4 and +0.5, LAK −0.2 and −2.4, HLE17 −0.3 and −1.7, and r²SCAN −0.6 and −2.5. All were low for oxides with empty d shells, and TASK averaged −0.7 in oxides and fluorides. VASP gives the levels, and our own scripts find the band edges. Any check in GPAW calls Libxc through a wrapper of our own for LAK and HLE17, and makes some of its PAW files afresh."}, "values": {"band_gap_in_TASK_in_eV": 2.74, "excess_of_the_least_direct_gap_over_the_band_gap_in_TASK_in_eV": 0}, "structure": {"cell": {"a": 12.62, "b": 12.927, "c": 12.706}, "sites": [["Cd", "8c", 0.0418, 0.2142, 0.0709], ["Cd", "8c", 0.0879, 0.0614, 0.791], ["Cd", "8c", 0.0941, 0.516, 0.9288], ["Cd", "8c", 0.203, 0.5908, 0.5759], ["P", "8c", 0.0531, 0.5467, 0.4515], ["P", "8c", 0.0957, 0.1026, 0.5971], ["I", "8c", 0.0628, 0.7468, 0.6756], ["I", "8c", 0.1842, 0.0765, 0.2457], ["I", "8c", 0.2472, 0.6808, 0.9288]], "relaxed_in": "r²SCAN+rVV10", "starting_structure": "a measured one from the Crystallography Open Database"}, "notes_on_the_results": {"notes": ["Band gap in TASK, by VASP, on the structure that r²SCAN+rVV10 gave: 2.74 eV, direct, at Γ.", "Band gap in r²SCAN+rVV10 itself, by our DFT code in the ground state: 1.98 eV, direct, at Γ."]}, "run_times": {"this_calculation": ["VASP, TASK ground state and band-edge search (72 atoms, 4 k-points): 2.2 h on 60 vCPUs (Intel Xeon)."]}}